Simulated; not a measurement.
{"formula": "WMo3Te6Se2", "space_group": "P3m1", "property": "relaxed structure and formation energy", "method": {"name": "r²SCAN+rVV10", "program": "our DFT code", "known_error": "On layered crystals in our tests, it missed measured formation enthalpies by 0.08 eV per atom and volumes by 1.9% on average. Its competing phases and elements may have used any of our builds. Put on one zero, their energies agreed within 0.13 meV per atom in nine of ten, but about one magnetic run in fifty ended in another state."}, "notes": ["A learned potential took the relaxation's first steps, and DFT finished it. No distortion of lower symmetry was looked for, except any that an order of spins or orbitals brings, so the crystal may be unstable against one.", "The hull is built from a list of measured and predicted phases of these elements, in the same method. Most of those were relaxed by a learned potential and then loosely by DFT, which in a few left the potential's cell as it was.", "In our tests the cohesive energies of 22 transition metals missed by 0.4 eV per atom on average, and a compound carries its elements' errors in proportion.", "A label such as Mo1 counts that element's sites, in the structure's order.", "The formation energy is relative to bcc W, bcc Mo, trigonal Te and trigonal Se.", "With spin–orbit coupling a gap in r²SCAN+rVV10 is usually too narrow, so it needn't be nearer the real one than the gap without."], "caution": "Some of these results are doubtful; see the notes after them.", "values": {"formation_energy_eV_per_atom": -0.339, "energy_above_hull_meV_per_atom": 44, "cohesive_energy_eV_per_atom": 4.24, "band_gap_eV": 0.22, "gap_is_direct": true, "least_direct_gap_eV": 0.22, "density_g_per_cm3": 7.94, "volume_Å3_per_atom": 24.32, "magnetic_order": "none", "formation_energy_with_spin_orbit_eV_per_atom": -0.327, "band_gap_with_spin_orbit_eV": 0.0, "states_at_fermi_level_with_spin_orbit_per_eV_per_atom": 0.014, "dimensions_of_bonding": 2, "is_polar": true, "nearest_neighbours_Å": {"Mo–Se": 2.57, "Mo–Te": 2.71, "W–Te": 2.71}, "neighbours": {"W": "6 Te at 2.71 Å and 6 W at 3.48 Å [WTe₆ trigonal prism]", "Mo1 and Mo3": "6 Te at 2.71 Å [MoTe₆ trigonal prism]", "Mo2": "6 Se at 2.57 Å [MoSe₆ trigonal prism]", "Te1, Te2, Te4 and Te5": "3 Mo at 2.71 Å", "Te3 and Te6": "3 W at 2.71 Å", "Se1 and Se2": "3 Mo at 2.57 Å"}, "shortest_distances_of_other_pairs_Å": {"Mo–Mo": 3.48}, "lowest_mixture_of_other_formulas": [{"formula": "MoTe2", "space_group": "P6_3/mmc", "share_of_atoms": 0.75, "formation_energy_eV_per_atom": -0.306, "structure_is_from": "the Materials Project"}, {"formula": "WSe2", "space_group": "P6_3/mmc", "share_of_atoms": 0.25, "formation_energy_eV_per_atom": -0.614, "structure_is_from": "the Materials Project"}], "energy_above_that_mixture_meV_per_atom": 44}, "structure": {"cell": {"a": 3.479, "c": 27.849}, "sites": [["W", "1a", 0, 0, 0], ["Mo", "1a", 0, 0, 0.4858], ["Mo", "1b", "1/3", "2/3", 0.2429], ["Mo", "1b", "1/3", "2/3", 0.7428], ["Te", "1a", 0, 0, 0.6775], ["Te", "1a", 0, 0, 0.8081], ["Te", "1b", "1/3", "2/3", 0.0655], ["Te", "1b", "1/3", "2/3", 0.4205], ["Te", "1b", "1/3", "2/3", 0.5511], ["Te", "1b", "1/3", "2/3", 0.9345], ["Se", "1a", 0, 0, 0.1853], ["Se", "1a", 0, 0, 0.3005]], "relaxed_in": "r²SCAN+rVV10", "before_relaxation": {"source": "a calculated one from the Alexandria database", "space_group": "P3m1", "cell": {"a": 3.496, "c": 29.421}, "sites": [["W", "1a", 0, 0, 0], ["Mo", "1a", 0, 0, 0.4871], ["Mo", "1b", "1/3", "2/3", 0.243], ["Mo", "1b", "1/3", "2/3", 0.7444], ["Te", "1a", 0, 0, 0.6821], ["Te", "1a", 0, 0, 0.8067], ["Te", "1b", "1/3", "2/3", 0.0626], ["Te", "1b", "1/3", "2/3", 0.4248], ["Te", "1b", "1/3", "2/3", 0.5494], ["Te", "1b", "1/3", "2/3", 0.9374], ["Se", "1a", 0, 0, 0.188], ["Se", "1a", 0, 0, 0.298]]}}, "notes_on_the_results": {"notes": ["The values with spin–orbit coupling rest on a further run, with no atom moved. All the others leave it out. In our tests on six compounds, our DFT code and VASP differed by 0.01 eV per atom on average in the coupling's effect on the formation energy. The states at the Fermi level that it has with the coupling are averaged over about 0.1 eV, and the mesh of k-points doesn't resolve so few.", "With a gap as narrow as this crystal's, r²SCAN+rVV10 can put the wrong valley lowest, as it does in Ge.", "Through its 6 Te, W shares edges with 6 W. Through their 6 Te, Mo1 and Mo3 each share edges with 6 Mo. Through its 6 Se, Mo2 shares edges with 6 Mo.", "The strongest bonds, judged by their lengths, form layers, and the shortest contact between those is Te–Se at 3.90 Å.", "Another structure of this formula, one from the Materials Project in space group P3m1 too, lies 4 meV per atom above the crystal, which counts as a tie, and has nearly the same volume.", "No moments survive from a start with parallel spins.", "The band gap is direct, at K.", "With spin–orbit coupling any gap is at most 0.02 eV.", "In r²SCAN+rVV10, a gap as narrow as this crystal's is often half the real one, or less."]}, "run_times": {"relaxation_and_ground_state": ["The learned potential PET-MAD, first guess at the structure, which DFT may not use (12 atoms): 15 s on 4 vCPUs (AMD EPYC).", "Our DFT code, r²SCAN+rVV10 single point, 3 runs (12 atoms): from 10 s (49 k-points) to 30 s (216 k-points) on 4 vCPUs (AMD EPYC), summing to 56 s.", "Our DFT code, r²SCAN+rVV10 relaxation, 2 runs (12 atoms): 9 s (144 k-points, 2 steps) and 18 s (64 k-points, 7 steps) on 16 vCPUs (AMD EPYC).", "Our DFT code, r²SCAN+rVV10 single point with band energies (12 atoms, 144 k-points, bands at 61 k-points): 16 s on 16 vCPUs (AMD EPYC).", "Our DFT code, r²SCAN+rVV10 single point with band energies (12 atoms, 144 k-points, bands at 5 k-points): 24 s on 4 vCPUs (AMD EPYC).", "Our DFT code, r²SCAN+rVV10+SOC single point with band energies (12 atoms, 49 k-points, bands at 8 k-points): 15 s on 16 vCPUs (AMD EPYC).", "Our DFT code, r²SCAN+rVV10+SOC single point with density of states (12 atoms, 144 k-points, 1,152-point k-mesh for the density of states): 6.1 min on 16 vCPUs (AMD EPYC).", "Together these used 2.0 vCPU-hours."]}}